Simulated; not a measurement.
{"formula": "CuZr4S8", "space_group": "F-43m", "property": "relaxed structure and formation energy", "method": {"name": "r²SCAN", "program": "dft", "known_error": "On compounds other than oxides and halides in our tests, it missed measured formation enthalpies by 0.06 eV per atom and volumes by 1.6% on average. Its competing phases and elements may have used any of our builds. Put on one zero, their energies agreed within 0.13 meV per atom in nine of ten, but about one magnetic run in fifty ended in another state."}, "notes": ["A learned potential took the relaxation's first steps, and DFT finished it. No distortion of lower symmetry was looked for, except any that an order of spins or orbitals brings, so the crystal may be unstable against one.", "The hull is built from a list of measured and predicted phases of these elements, in the same method. Most of those were relaxed by a learned potential and then loosely by DFT, which in a few left the potential's cell as it was.", "In our tests the cohesive energies of 22 transition metals missed by 0.4 eV per atom on average, and a compound carries its elements' errors in proportion.", "The states at the Fermi level are averaged over about 0.1 eV.", "A label such as S1 counts that element's sites, in the structure's order.", "The formation energy is relative to fcc Cu, ω-Zr (lower in r²SCAN than its usual form) and orthorhombic S₈.", "Our list of phases has no other structure of this formula, so none was compared.", "The relaxed crystal is itself among the listed phases, one from the Materials Project."], "values": {"formation_energy_eV_per_atom": -1.664, "energy_above_hull_meV_per_atom": 0, "cohesive_energy_eV_per_atom": 5.53, "band_gap_eV": 0.0, "states_at_fermi_level_per_eV_per_atom": 0.28, "unenhanced_sommerfeld_coefficient_mJ_per_K2_per_mol_of_atoms": 0.66, "density_g_per_cm3": 4.02, "volume_Å3_per_atom": 21.76, "magnetic_order": "none", "dimensions_of_bonding": 3, "is_polar": false, "nearest_neighbours_Å": {"Cu–S": 2.3, "Zr–S": 2.55}, "neighbours": {"Cu": "4 S at 2.30 Å [CuS₄ tetrahedron]", "Zr": "6 S (3 at 2.55 and 3 at 2.60 Å) [ZrS₆ octahedron]", "S1": "1 Cu at 2.30 Å and 3 Zr at 2.60 Å", "S2": "3 Zr at 2.55 Å"}, "shortest_distances_of_other_pairs_Å": {"Zr–Zr": 3.62}, "lowest_mixture_of_other_formulas": [{"formula": "CuZr2S4", "space_group": "Fd-3m", "share_of_atoms": 0.538, "formation_energy_eV_per_atom": -1.546, "structure_is_from": "the Materials Project"}, {"formula": "ZrS2", "space_group": "P-3m1", "share_of_atoms": 0.462, "formation_energy_eV_per_atom": -1.793, "structure_is_from": "the Materials Project"}], "energy_above_that_mixture_meV_per_atom": -4}, "structure": {"cell": {"a": 10.42}, "sites": [["Cu", "4a", 0, 0, 0], ["Zr", "16e", 0.3772, 0.3772, 0.3772], ["S", "16e", 0.1273, 0.1273, 0.1273], ["S", "16e", 0.6221, 0.6221, 0.6221]], "relaxed_in": "r²SCAN", "before_relaxation": {"source": "a calculated one from the Materials Project", "space_group": "F-43m", "cell": {"a": 10.418}, "sites": [["Cu", "4a", 0, 0, 0], ["Zr", "16e", 0.3772, 0.3772, 0.3772], ["S", "16e", 0.1273, 0.1273, 0.1273], ["S", "16e", 0.6221, 0.6221, 0.6221]]}}, "notes_on_the_results": {"notes": ["Through its 4 S, Cu shares corners with 12 Zr. Through its 6 S, Zr shares edges with 6 Zr, and corners with 3 Cu.", "No lower state came from starting with parallel spins.", "Its Fermi level lies about 0.6 eV above a gap of about 0.5 eV, with 1 electron between them for every 13 atoms."]}, "run_times": {"relaxation_and_ground_state": ["The learned potential PET-MAD, first guess at the structure, which DFT may not use (13 atoms): 16 s on 4 vCPUs (Intel Xeon).", "r²SCAN single point, 5 runs (13 atoms): from 11 s (5×5×5 k-mesh, light settings) to 20 s (7×7×7 k-mesh) on 4 vCPUs (AMD EPYC), summing to 81 s.", "r²SCAN relaxation (13 atoms, 5×5×5 k-mesh, 5 steps): 22 s on 4 vCPUs (AMD EPYC).", "r²SCAN single point with band energies (13 atoms, 6×6×6 k-mesh, bands at 47 k-points): 15 s on 16 vCPUs (AMD EPYC).", "Together these used 12 vCPU-minutes."]}}